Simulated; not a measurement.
{"material": "amorphous Si₄₃Se₅₇", "family": "infrared chalcogenide glasses", "design": {"base": "Se", "second": "Si", "second_percent": 43, "third": null, "third_percent": 0, "fourth": null, "fourth_percent": 0}, "nominal_atomic_percent": {"Se": 57.0, "Si": 43.0}, "method": "One cell of this glass, which learned potentials quenched from the melt and DFT then relaxed. One cell's values scatter about the glass's. The melts were cooled under a load, which was chosen to bring six trial glasses near their measured densities. So fast a quench leaves more disorder than a real glass has, and the composition may really crystallise or unmix. VASP then calculated the cells in r²SCAN+rVV10 at one k-point, without spin. A cell counts as relaxed if no force is over 0.15 eV/Å. A learned potential proposes how the ions follow a strain or a field, and directions in which it slides are pinned. That can leave one cell's modulus a fifth too high. The moduli are Voigt's averages, an upper bound. Neighbours are counted within 0.4 Å of the sum of their covalent radii but not across four-membered rings, and their means are over the atoms. The mean bond length averages each kind of bond's median. The formation energy is from the elements' crystals and molecules, whose runs had their own cutoff and k-meshes, with no correction. The electrons' responses are plain r²SCAN's. The spectrum is of independent electrons on a finer mesh, with the empty bands raised by HSE06's shift. Tauc's line is fitted where α is 100,000 to 400,000 per cm. The index is at 1550 nm, from that spectrum alone. The index leaves out the defects' absorption, below the Tauc gap or under 0.25 eV in r²SCAN. A nearly gapless cell's index can be a fifth from the others'.", "check_against_measurements": {"summary": "Against measurements on chalcogenide films and glasses, this method's mean error, and its root-mean-square error in a change, were: density 3% low and 4% (32 cases, and 1 with no value); Young's modulus 14% low and 20% (32 cases); index 7% high and 11% (18 cases); dielectric constant κ 4% high and 24% (8 cases, and 2 with no value); Tauc gap 22% low and 29% (27 cases). Over amorphous materials of all sorts, they were 1% high and 2% for 50 bond lengths, and 1% high and 13% for 53 coordination numbers. Between like materials the Tauc gap did no better than predicting no change. There were too few cases to judge dielectric constant κ. No formation energy or thermal conductivity was compared.", "properties": {"density": {"bar": "met", "least_change_taken_as_resolved": "10%"}, "Young's modulus": {"bar": "missed, with an error in a change of 20%, against a bar of 13% and 44% for predicting no change", "least_change_taken_as_resolved": "22%"}, "refractive index": {"bar": "missed, with an error in a change of 11%, against a bar of 3.5% and 22% for predicting no change", "least_change_taken_as_resolved": "13%"}, "mean bond length": {"bar": "missed, with an error in a change of 2.7% among films, against a bar of 2% and 22% for predicting no change", "least_change_taken_as_resolved": "4%"}, "mean coordination number": {"bar": "missed, with an error in a change of 13% (15% among films), against a bar of 10% and 69% for predicting no change", "least_change_taken_as_resolved": "17%"}}, "failed": {"Tauc gap, between like materials": "an error in a change of 29%, against a bar of 9% and 24% for predicting no change"}}, "atoms_in_the_cell": {"Se": 57, "Si": 43}, "density_g_per_cm3": 3.158, "youngs_modulus_gpa": 24.243, "mean_coordination": 2.88, "mean_bond_length_angstrom": 2.308, "formation_energy_ev_per_atom": -0.294, "refractive_index": 2.293, "tauc_gap_ev": 2.242, "bulk_modulus_gpa": 16.759, "shear_modulus_gpa": 9.628, "electronic_dielectric_constant": 5.194, "hse06_gap_between_levels_at_gamma_ev": 1.502, "failures": ["It gave no ions' response. The learned potential, which proposes the ions' moves, kept sliding into other minima."], "structure_from_the_learned_potential": {"cubic_cell_side_angstrom": 14.376, "positions_angstrom": {"Se": [[11.313, 4.594, 13.417], [1.772, 12.599, 10.426], [11.214, 9.983, 6.615], [13.243, 14.133, 12.709], [10.401, 12.865, 4.298], [3.473, 2.429, 6.311], [4.073, 4.955, 3.761], [5.76, 10.273, 7.779], [11.258, 7.96, 3.522], [13.692, 10.239, 13.021], [8.19, 5.068, 4.954], [13.386, 8.805, 9.362], [10.192, 11.885, 13.376], [4.817, 7.237, 6.227], [8.243, 8.733, 5.333], [0.243, 11.547, 6.818], [0.77, 0.594, 8.049], [5.561, 11.53, 1.474], [7.759, 1.543, 7.977], [12.843, 2.628, 10.248], [7.59, 2.199, 12.425], [6.199, 3.959, 9.458], [3.7, 13.623, 3.789], [2.19, 9.71, 0.961], [6.847, 11.88, 4.864], [7.287, 9.355, 13.345], [14.065, 6.946, 14.124], [4.808, 7.437, 9.902], [3.354, 4.759, 11.619], [11.963, 1.704, 3.884], [1.171, 1.553, 3.655], [9.827, 14.06, 10.74], [1.941, 13.644, 0.602], [0.253, 5.347, 5.44], [9.036, 12.432, 7.84], [7.099, 5.782, 12.351], [6.161, 7.685, 2.417], [14.11, 10.444, 3.708], [10.578, 8.137, 13.948], [12.505, 12.335, 9.452], [2.637, 8.578, 12.023], [6.463, 1.605, 4.42], [7.978, 7.076, 8.356], [1.164, 5.97, 9.233], [12.936, 12.891, 1.663], [4.562, 13.602, 7.214], [2.435, 9.384, 8.532], [8.71, 9.984, 2.17], [8.517, 1.175, 1.65], [9.814, 4.36, 10.045], [4.236, 2.06, 1.299], [11.371, 1.061, 7.394], [0.819, 3.018, 13.106], [3.194, 10.413, 5.028], [3.511, 1.563, 10.077], [3.655, 5.609, 0.335], [11.142, 6.188, 6.582]], "Si": [[11.734, 3.863, 3.03], [12.907, 10.588, 8.014], [14.157, 0.041, 0.447], [14.012, 2.39, 0.605], [13.143, 8.768, 2.491], [3.223, 0.894, 7.927], [10.384, 2.07, 5.565], [9.727, 1.439, 12.278], [7.448, 12.024, 2.688], [3.932, 9.25, 6.829], [6.587, 9.519, 1.142], [9.291, 10.004, 14.248], [6.677, 8.361, 6.978], [3.153, 3.983, 1.873], [10.381, 4.37, 4.965], [12.653, 8.908, 0.171], [11.72, 3.031, 0.712], [2.725, 0.645, 2.278], [12.2, 8.149, 5.613], [9.524, 0.228, 8.532], [5.388, 5.498, 10.894], [2.16, 7.976, 2.499], [0.134, 6.9, 2.101], [1.506, 0.515, 10.329], [4.611, 0.637, 5.372], [11.057, 3.218, 11.589], [8.88, 6.773, 6.296], [0.252, 12.741, 8.731], [9.248, 13.501, 2.392], [8.622, 13.115, 5.709], [1.433, 9.031, 4.429], [2.787, 6.718, 10.647], [0.151, 7.615, 5.866], [10.343, 1.118, 0.182], [10.883, 13.281, 0.753], [13.876, 4.947, 3.251], [1.044, 8.831, 13.579], [0.905, 3.374, 2.292], [7.8, 4.011, 11.078], [8.221, 1.043, 5.782], [0.719, 7.919, 8.14], [4.067, 6.698, 2.286], [14.232, 1.547, 11.685]]}}, "structure_relaxed_by_dft": {"cubic_cell_side_angstrom": 14.425, "positions_angstrom": {"Se": [[11.331, 4.509, 13.431], [1.839, 12.868, 10.294], [11.658, 10.391, 6.131], [13.322, 14.14, 12.699], [10.328, 12.969, 4.174], [3.576, 2.494, 6.256], [4.002, 4.891, 3.938], [5.805, 10.401, 7.759], [11.423, 7.727, 3.731], [13.662, 10.253, 13.509], [8.551, 5.134, 5.714], [13.613, 9.157, 9.11], [9.843, 11.897, 13.373], [5.084, 7.187, 6.486], [8.483, 8.828, 5.651], [0.628, 11.84, 6.614], [0.773, 0.857, 7.996], [5.566, 11.36, 1.549], [7.691, 1.477, 7.993], [12.836, 2.647, 10.267], [7.54, 2.091, 12.202], [6.104, 4.191, 9.438], [3.498, 13.545, 4.004], [2.504, 9.213, 0.655], [6.836, 11.895, 4.868], [7.437, 9.169, 13.579], [14.375, 6.502, 14.062], [4.837, 7.758, 10.271], [3.255, 5.053, 11.727], [11.885, 1.624, 3.777], [0.987, 1.527, 3.734], [9.957, 14.077, 10.681], [1.788, 13.477, 0.829], [0.21, 5.354, 5.341], [9.157, 12.447, 7.793], [7.09, 5.7, 12.456], [6.163, 7.612, 2.623], [14.358, 10.399, 3.442], [10.725, 7.951, 14.172], [12.683, 12.595, 9.089], [1.652, 8.827, 11.579], [6.454, 1.453, 4.376], [8.102, 7.406, 8.785], [1.417, 6.094, 9.029], [12.781, 12.922, 1.573], [4.492, 13.714, 7.336], [2.542, 9.508, 8.396], [8.745, 9.913, 2.338], [8.429, 1.121, 1.488], [9.777, 4.374, 10.024], [4.122, 1.863, 1.522], [11.285, 1.165, 7.317], [0.844, 2.916, 13.187], [3.409, 10.153, 4.837], [3.437, 1.874, 10.055], [3.882, 5.298, 0.476], [11.456, 6.874, 7.379]], "Si": [[11.566, 3.843, 2.998], [13.222, 10.872, 7.659], [14.136, 14.394, 0.442], [14.008, 2.322, 0.607], [13.135, 8.695, 2.463], [3.23, 1.064, 7.935], [10.276, 2.104, 5.388], [9.705, 1.401, 12.17], [7.463, 11.918, 2.679], [4.103, 9.213, 6.79], [6.695, 9.362, 1.23], [9.655, 9.899, 0.103], [6.865, 8.466, 7.209], [3.127, 3.847, 2.059], [10.688, 4.375, 5.2], [12.049, 9.669, 0.654], [11.691, 2.92, 0.688], [2.555, 0.496, 2.457], [12.346, 8.22, 5.756], [9.542, 0.227, 8.473], [5.345, 5.683, 11.002], [2.16, 7.757, 2.381], [0.062, 6.819, 1.918], [1.474, 0.722, 10.269], [4.589, 0.579, 5.399], [11.011, 3.228, 11.573], [9.248, 6.994, 6.814], [0.41, 12.999, 8.515], [9.141, 13.497, 2.263], [8.612, 13.121, 5.687], [1.523, 8.945, 4.265], [2.726, 7.004, 10.701], [0.218, 7.629, 5.75], [10.286, 1.063, 0.045], [10.74, 13.256, 0.588], [13.762, 4.953, 3.188], [0.789, 8.581, 13.668], [0.815, 3.351, 2.336], [7.74, 4.038, 11.026], [8.199, 0.995, 5.79], [0.848, 8.032, 7.987], [4.13, 6.551, 2.364], [14.223, 1.569, 11.711]]}}, "run_times": ["melt and quench on a learned NEP in LAMMPS, and an anneal on PET-MAD-S 1.6, 6 runs (100 atoms): 705 to 1,610 s each on 4 vCPUs (AMD EPYC, Intel Xeon).", "r²SCAN+rVV10 relaxation in VASP, 6 runs (100 atoms): 962 to 4,978 s each on 16 vCPUs (AMD EPYC, Intel Xeon).", "r²SCAN response to a field in VASP, 4 runs (100 atoms): 1,030 to 2,375 s each on 16 vCPUs (AMD EPYC).", "r²SCAN+rVV10 force constants in VASP, with no result, 2 runs: 266 to 444 s each on 16 vCPUs (AMD EPYC).", "r²SCAN+rVV10 elastic constants in VASP, 6 runs (100 atoms): 718 to 2,112 s each on 16 vCPUs (AMD EPYC, Intel Xeon).", "HSE06 levels in VASP, 4 runs (100 atoms): 116 to 367 s each on 16 vCPUs (AMD EPYC, Intel Xeon).", "r²SCAN optical spectrum in VASP, 4 runs (100 atoms): 440 to 597 s each on 16 vCPUs (AMD EPYC).", "r²SCAN+rVV10 force constants in VASP, 2 runs (100 atoms): 423 to 638 s each on 16 vCPUs (AMD EPYC, Intel Xeon)."]}